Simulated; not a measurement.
{"formula": "PdSbO4", "space_group": "Cmmm", "property": "band gap", "method": {"name": "HSE06, without phonons or spin–orbit coupling", "program": "dft", "known_error": "In our tests HSE06 left no gap in two magnets that are measured to have one of about 1 eV or more."}, "notes": ["The calculation keeps the crystal's symmetry, so it could miss a gap that needs orbitals or charges to order, or atoms to pair.", "Spin–orbit coupling, which is left out, can open a gap in a partly filled 4d or 5d shell.", "The remaining notes are on the crystal's structure and ground state.", "Without a U, r²SCAN can turn an insulating oxide or halide with moments into a metal.", "r²SCAN can give a metal moments that are too large, or that the real one lacks, and can choose the wrong order."], "values": {"band_gap_eV": 0.0, "sizes_of_the_largest_moments_within_atomic_spheres_μB": {"Pd": 0.65}}, "structure": {"cell": {"a": 6.501, "b": 6.677, "c": 3.205}, "sites": [["Pd", "2a", 0, 0, 0], ["Sb", "2c", 0.5, 0, 0.5], ["O", "4h", 0.1977, 0, 0.5], ["O", "4i", 0, 0.3104, 0]], "relaxed_in": "r²SCAN", "starting_structure": "a calculated one from the Open Quantum Materials Database"}, "ground_state": {"method": "r²SCAN", "program": "dft", "energy_above_hull_meV_per_atom": 34, "band_gap_eV": 0.0, "band_gap_with_spin_orbit_eV": 0.0, "magnetic_order": "antiferromagnetic"}, "notes_on_the_results": {"notes": ["The remaining notes are on the crystal's structure and ground state.", "The crystal lies 34 meV per atom above another structure of this formula, one from OQMD in space group I4_1md."]}, "run_times": {"this_property": ["HSE06 single point with band energies, 2 runs (12 atoms, 108 k-points, bands at 10 k-points, spin-polarised): 27 to 35 s each on 16 vCPUs (AMD EPYC).", "PBEsol+U single point, 6 runs (12 atoms, 45 k-points, spin-polarised): 6 to 13 s each on 4 vCPUs (Intel Xeon), summing to 66 s.", "PBEsol+U search for the lowest filling of the orbitals (12 atoms, 45 k-points, spin-polarised, light settings): 41 s on 4 vCPUs (Intel Xeon).", "Together these used 24 vCPU-minutes."]}}